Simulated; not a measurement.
{"formula": "Sc2S3", "space_group": "C2/c", "property": "electric field gradients and quadrupole couplings", "method": {"name": "r²SCAN", "program": "dft", "known_error": "In our tests on 74 crystals, 83 quadrupole couplings of various elements lay typically 10% from the measured ones, and within 25% four times in five, though small ones can be far off."}, "notes": ["The gradients are for atoms at rest. Vzz is the tensor's principal value of largest size. A coupling is the size of eQVzz/h, for the isotope's tabulated quadrupole moment Q (Stone, IAEA, INDC(NDS)-0833, 2021). A site's number counts its element's sites in the structure's order.", "The remaining notes are on the crystal's structure and ground state.", "The gap in r²SCAN is typically 20 to 30% too narrow, by our tests."], "caution": "The crystal's structure or ground state is in some doubt; see the notes after the results.", "values": {"sites": {"Sc1": {"Vzz_1e21_V_per_m2": 1.81, "asymmetry": 0.12, "Vzz_axis": "towards a neighbouring S", "isotope": "45Sc", "quadrupole_coupling_size_MHz": 9.62, "highest_NQR_line_MHz": 2.06}, "Sc2": {"Vzz_1e21_V_per_m2": -2.88, "asymmetry": 0.02, "Vzz_axis": "towards a neighbouring S", "isotope": "45Sc", "quadrupole_coupling_size_MHz": 15.3, "highest_NQR_line_MHz": 3.28}, "S1": {"Vzz_1e21_V_per_m2": -4.53, "asymmetry": 0.34, "isotope": "33S", "quadrupole_coupling_size_MHz": 7.61, "highest_NQR_line_MHz": 3.88}, "S2": {"Vzz_1e21_V_per_m2": 1.84, "asymmetry": 0.61, "isotope": "33S", "quadrupole_coupling_size_MHz": 3.08, "highest_NQR_line_MHz": 1.63}}}, "structure": {"cell": {"a": 6.487, "b": 10.964, "c": 6.362, "beta": 109.91}, "sites": [["Sc", "4e", 0, 0.2435, 0.25], ["Sc", "4e", 0, 0.588, 0.25], ["S", "4c", 0.25, 0.25, 0], ["S", "8f", 0.2307, 0.4117, 0.5001]], "relaxed_in": "r²SCAN", "starting_structure": "a calculated one from the Alexandria database"}, "ground_state": {"method": "r²SCAN", "program": "dft", "energy_above_hull_meV_per_atom": 29, "magnetic_order": "none"}, "notes_on_the_results": {"notes": ["The remaining notes are on the crystal's structure and ground state.", "The crystal lies 29 meV per atom above another structure of this formula, one from the Materials Project in space group Fddd."]}, "run_times": {"this_property": ["r²SCAN single point with electric field gradients (10 atoms, 192 k-points): 10 s on 4 vCPUs (AMD EPYC)."]}}